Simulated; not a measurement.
{"formula": "CsCeTeCl2", "space_group": "Cmcm", "property": "refractive index and optical absorption", "method": {"name": "r²SCAN+rVV10 by independent particles, moved to HSE06's gap, without excitons, local fields, phonons or spin–orbit coupling", "program": "dft", "known_error": "We have no test on magnets, and in our tests on 54 other crystals with direct gaps over 1.2 eV, it missed the refractive index measured below the gap by 3% on average."}, "notes": ["Spin–orbit coupling, which is left out, splits a partly filled f shell, and may change the gap and this spectrum markedly.", "The onsets share the error of HSE06's gap. We have no test on such magnets, and in our tests on 44 magnetic insulators of 3d metals HSE06 missed the measured gap by 0.7 eV on average.", "The remaining notes are on the crystal's structure and ground state.", "r²SCAN leaves the 4f electron of trivalent Ce at the Fermi level, which can make an insulator a metal. A partly filled 4f shell has several states in r²SCAN, and a calculation can end in one that is up to 0.1 eV per atom above the lowest.", "Beside the open 4f shell of trivalent Ce, Eu or Yb, the gap in r²SCAN+rVV10 usually opens at the 4f levels, and was 4 to 8 times too narrow in our tests on five oxides.", "r²SCAN+rVV10 can choose the wrong magnetic order, or give one to a crystal that really has none."], "caution": "Some of these results are doubtful; see the notes after them.", "values": {"refractive_index_at_long_wavelengths": 1.96, "electronic_permittivity": 3.84, "refractive_index_at_589_nm": 2.05, "refractive_index_at_589_nm_by_polarisation": {"along a": 2.14, "along b": 1.86, "along c": 2.14}, "birefringence_at_long_wavelengths": 0.209, "birefringence_at_589_nm": 0.282, "abbe_number": null, "onset_of_direct_absorption_at_1_per_μm_eV": 3.05, "onset_above_band_gap_eV": 1.15, "onset_of_direct_absorption_at_10_per_μm_eV": 3.7, "direct_absorption_at_589_nm_per_μm": 0.053, "efficiency_of_an_ideal_solar_cell_0.5_μm_thick_by_direct_absorption_percent": 3.7}, "structure": {"cell": {"a": 4.568, "b": 18.215, "c": 9.151}, "sites": [["Cs", "4c", 0, 0.2815, 0.25], ["Ce", "4a", 0, 0, 0], ["Te", "4c", 0, 0.5041, 0.25], ["Cl", "8f", 0, 0.149, 0.5109]], "relaxed_in": "r²SCAN+rVV10", "starting_structure": "a calculated one from the Alexandria database"}, "ground_state": {"method": "r²SCAN+rVV10", "program": "dft", "energy_above_hull_meV_per_atom": 67, "magnetic_order": "antiferromagnetic"}, "notes_on_the_results": {"notes": ["Every transition is moved up by 1.37 eV, which makes the least direct gap 1.90 eV, as in HSE06. That is also its band gap.", "The transition across r²SCAN+rVV10's least direct gap is forbidden or nearly so: its Kane energy 2|p|²/m is under 0.01 eV. The first transition at that point whose mean Kane energy is 1 eV or more lies 1.18 eV higher.", "Direct absorption that is under 1 per μm, but can still matter in a thick piece, begins at the least direct gap of 1.90 eV.", "Some polarisation reaches 1 per μm at 3.04 eV, and at 3.52 eV all of them do, a spread of 0.48 eV. By axis, it is first reached at 3.04 eV along a, 3.52 eV along b and 3.05 eV along c.", "Up to 9 eV, the mean ε₂, smoothed by 0.1 eV, has peaks of 1.6 at 3.8 eV, 3.3 at 6.2 eV and 4.7 at 7.2 eV.", "Light of 589 nm lies above the direct gap, so the index there is the real part of a complex one, which we haven't tested and which can change fast with the wavelength. The mean index rises by 0.0874 from 656 to 486 nm, for an Abbe number of 12.0, which doesn't count, since the crystal absorbs at or near those wavelengths.", "Sunlight (AM1.5G) offers 17.0 mA/cm² above the band gap of 1.90 eV, of which a film 500 nm thick on a mirror, with no reflection at its front, absorbs 2.6. With only the radiative loss of a perfect absorber with that gap, a film's efficiency would be 3.7%. That is as uncertain as the absorption near the edge.", "The shift exceeds the gap that it corrects, so the strength of the absorption near the edge is uncertain. Where that absorption is strong, the index is uncertain too, even at long wavelengths. In a magnet one shift for all transitions is crude, and those within an ion's own shell, which colour many such crystals, are missing. If p, d or f levels of Te form a band edge, spin–orbit coupling mixes them, which can brighten a weak or forbidden transition, though not one that parity forbids, and can shrink the spread between polarisations. r²SCAN+rVV10 misplaces the f levels of Ce, so the transitions from or to them are unreliable."]}, "run_times": {"this_property": ["HSE06 single point with band energies (20 atoms, 12 k-points, bands at 6 k-points, spin-polarised): 21 min on 32 vCPUs (Intel Xeon).", "r²SCAN+rVV10 single point with independent-particle optics, 2 runs (20 atoms, 72 k-points, spin-polarised): 4.6 min (1 k-point for the optics, 83 empty bands) and 2.2 h (176 empty bands, k·p interpolation between the k-points) on 16 vCPUs (Intel Xeon).", "Together these used 47 vCPU-hours."]}}